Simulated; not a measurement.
{"formula": "NbGa2", "space_group": "Pnma", "property": "relaxed structure and formation energy", "method": {"name": "r²SCAN", "program": "dft", "known_error": "On alloys and other crystals with few anions or none in our tests, it missed measured formation enthalpies by 0.05 eV per atom and volumes by 1.5% on average. Its competing phases and elements may have used any of our builds. Put on one zero, their energies agreed within 0.13 meV per atom in nine of ten, but about one magnetic run in fifty ended in another state."}, "notes": ["A learned potential took the relaxation's first steps, and DFT finished it. No distortion of lower symmetry was looked for, except any that an order of spins or orbitals brings, so the crystal may be unstable against one.", "The hull is built from a list of measured and predicted phases of these elements, in the same method. Most of those were relaxed by a learned potential and then loosely by DFT, which in a few left the potential's cell as it was.", "In our tests the cohesive energies of 22 transition metals missed by 0.4 eV per atom on average, and a compound carries its elements' errors in proportion.", "The states at the Fermi level are averaged over about 0.1 eV.", "A label such as Ga1 counts that element's sites, in the structure's order.", "The formation energy is relative to bcc Nb and α-Ga."], "values": {"formation_energy_eV_per_atom": -0.378, "energy_above_hull_meV_per_atom": 0, "cohesive_energy_eV_per_atom": 4.41, "band_gap_eV": 0.0, "states_at_fermi_level_per_eV_per_atom": 0.33, "unenhanced_sommerfeld_coefficient_mJ_per_K2_per_mol_of_atoms": 0.77, "density_g_per_cm3": 8.01, "volume_Å3_per_atom": 16.06, "magnetic_order": "none", "dimensions_of_bonding": 3, "is_polar": false, "nearest_neighbours_Å": {"Ga–Ga": 2.6, "Nb–Ga": 2.65}, "neighbours": {"Nb": "10 Ga at 2.65 to 3.07 Å and 2 Nb at 3.20 Å", "Ga1": "7 Ga (4 at 2.60 to 2.71 and 3 at 3.05 to 3.20 Å) and 5 Nb (2 at 2.82, 2 at 2.83 and 1 at 2.95 Å)", "Ga2": "5 Nb (2 at 2.65, 2 at 2.70 and 1 at 3.07 Å) and 7 Ga at 2.71 to 3.20 Å"}, "lowest_mixture_of_other_formulas": [{"formula": "Nb5Ga13", "space_group": "Cmmm", "share_of_atoms": 0.828, "formation_energy_eV_per_atom": -0.363, "structure_is_from": "the Materials Project"}, {"formula": "Nb3Ga2", "space_group": "P4/mbm", "share_of_atoms": 0.172, "formation_energy_eV_per_atom": -0.449, "structure_is_from": "the Materials Project"}], "energy_above_that_mixture_meV_per_atom": 0}, "structure": {"cell": {"a": 5.531, "b": 3.846, "c": 9.059}, "sites": [["Nb", "4c", 0.1272, 0.25, 0.1179], ["Ga", "4c", 0.1278, 0.25, 0.4437], ["Ga", "4c", 0.1557, 0.25, 0.7798]], "relaxed_in": "r²SCAN", "before_relaxation": {"source": "a guess, made by putting other elements into another crystal's structure, and relaxing or resizing it with learned potentials", "space_group": "Pnma", "cell": {"a": 5.537, "b": 3.822, "c": 9.024}, "sites": [["Nb", "4c", 0.1248, 0.25, 0.1129], ["Ga", "4c", 0.1239, 0.25, 0.4378], ["Ga", "4c", 0.1554, 0.25, 0.7782]]}}, "notes_on_the_results": {"notes": ["Learned potentials relaxed some other structures of this formula and put them higher, and DFT didn't calculate them, so one may still be lower. The nearest is in space group I4_1/amd, and is estimated to lie about 45 meV per atom higher.", "The relaxed crystal is itself among the listed phases, one built by analogy with a form of TaRh₂.", "No lower state came from starting with parallel spins."]}, "run_times": {"relaxation_and_ground_state": ["The learned potential PET-MAD, first guess at the structure, which DFT may not use (12 atoms): 12 s on 4 vCPUs (AMD EPYC).", "r²SCAN single point, 4 runs (12 atoms): from 10 s (168 k-points, light settings) to 22 s (168 k-points, spin-polarised, light settings) on 4 vCPUs (AMD EPYC), summing to 66 s.", "r²SCAN single point (12 atoms, 504 k-points): 10 s on 16 vCPUs (AMD EPYC).", "r²SCAN relaxation, 2 runs (12 atoms): 14 s (210 k-points, 8 steps) and 16 s (504 k-points, 6 steps) on 16 vCPUs (AMD EPYC).", "r²SCAN single point with band energies (12 atoms, 210 k-points, bands at 225 k-points): 13 s on 16 vCPUs (AMD EPYC).", "Together these used 19 vCPU-minutes."]}}